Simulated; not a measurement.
{"formula": "C12H13ClN2O4", "space_group": "P2_1", "property": "Bader charges", "method": {"name": "r²SCAN+rVV10, with Bader's analysis of the density", "program": "our DFT code", "known_error": "In our tests on over 100 crystals, our DFT code's and VASP's mean charges of an element differed by 0.01 e in the median, and by about 0.3 e at most, in perchlorates, where our DFT code's match a calculation with all the electrons."}, "notes": ["Sites are numbered by element in the order of the structure's list, and are given only where an element's atoms differ by 0.05 e or more.", "A Bader charge is not an oxidation state: in a salt it's usually smaller, and in an alloy it also counts how the atoms share the space.", "Our own script averages the atoms' charges, and gives any maximum of the density on a bond between two like atoms of a non-metal or metalloid to those atoms.", "The remaining notes are on the crystal's structure and ground state.", "In a crystal of molecules, the gap in r²SCAN+rVV10 was typically 35 to 45% narrower than by G₀W₀ in our tests."], "values": {"mean_charges_e": {"C": 0.33, "H": 0.32, "O": -1.26, "N": -1.36, "Cl": -0.28}, "charges_of_unlike_sites_e": {"C1": 0.48, "C2": 0.47, "C3": 0.59, "C4": -0.01, "C5": 0.02, "C6": 0.01, "C7": 0.01, "C8": 0.02, "C9": 1.7, "C10": 0.03, "C11": 0.59, "C12": 0.0, "H1": 0.11, "H2": 0.62, "H3": 0.08, "H4": 0.14, "H5": 0.08, "H6": 0.09, "H7": 0.55, "H8": 0.65, "H9": 0.11, "H10": 0.53, "H11": 0.63, "H12": 0.47, "H13": 0.09, "O1": -1.23, "O2": -1.27, "O3": -1.29, "O4": -1.26, "N1": -1.39, "N2": -1.34}, "mean_basin_volumes_Å3": {"C": 9.8, "H": 4.4, "O": 17.3, "N": 14.5, "Cl": 31.1}}, "structure": {"cell": {"a": 4.446, "b": 16.915, "c": 8.279, "beta": 95.97}, "sites": [["C", "2a", 0.0207, 0, 0.0017], ["C", "2a", 0.0219, 0.3958, 0.1859], ["C", "2a", 0.0202, 0.1812, 0.6622], ["C", "2a", 0.0474, 0.1163, 0.5577], ["C", "2a", 0.1358, 0.6129, 0.5896], ["C", "2a", 0.1856, 0.7413, 0.3838], ["C", "2a", 0.2052, 0.8551, 0.901], ["C", "2a", 0.2489, 0.9627, 0.095], ["C", "2a", 0.2727, 0.0529, 0.6013], ["C", "2a", 0.3402, 0.6727, 0.6318], ["C", "2a", 0.3513, 0.8878, 0.0461], ["C", "2a", 0.367, 0.7373, 0.5298], ["H", "2a", 0.0653, 0.5575, 0.968], ["H", "2a", 0.053, 0.4402, 0.5421], ["H", "2a", 0.1134, 0.563, 0.6693], ["H", "2a", 0.136, 0.3744, 0.2994], ["H", "2a", 0.2036, 0.7911, 0.3034], ["H", "2a", 0.2721, 0.7978, 0.8593], ["H", "2a", 0.288, 0.498, 0.2017], ["H", "2a", 0.3293, 0.1392, 0.8068], ["H", "2a", 0.3486, 0.9901, 0.2061], ["H", "2a", 0.3373, 0.3726, 0.7559], ["H", "2a", 0.4018, 0.4427, 0.526], ["H", "2a", 0.3666, 0.2943, 0.894], ["H", "2a", 0.53, 0.7837, 0.5623], ["O", "2a", 0.1892, 0.1863, 0.8063], ["O", "2a", 0.239, 0.409, 0.56], ["O", "2a", 0.2834, 0.9941, 0.509], ["O", "2a", 0.4457, 0.062, 0.7328], ["N", "2a", 0.1116, 0.4671, 0.1361], ["N", "2a", 0.4231, 0.3504, 0.867], ["Cl", "2a", 0.4326, 0.1678, 0.1829]], "relaxed_in": "r²SCAN+rVV10", "starting_structure": "a measured one from the Crystallography Open Database"}, "ground_state": {"method": "r²SCAN+rVV10", "program": "our DFT code", "energy_above_hull_meV_per_atom": 198, "magnetic_order": "none"}, "run_times": {"this_property": ["Our DFT code, r²SCAN+rVV10 single point with Bader charges (64 atoms, 72 k-points): 69 s on 16 vCPUs (Intel Xeon)."]}}